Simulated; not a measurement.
{"subject": "Diffusion of one Ru adatom on one layer of pseudomorphic Al on Cu(111)", "series": ["Adatoms on one layer of pseudomorphic Al on Cu(111), in which the adatom changes", "Ru adatoms on Cu(111), with a pseudomorphic cap beneath them, in which the cap changes"], "substrate": "The cell has Al₁₆Cu₄₈ and one adatom, in 10.07 × 10.07 Å at 60°, and is 21.7 Å high. It was cut from the fcc crystal (a = 3.561 Å in r²SCAN+rVV10), with close-packed rows along x, and its lowest 32 atoms are held. The added element's arrangement is a chosen model, begun on the sites that continue the metal's own stacking, and wasn't compared with others, such as mixed, clustered or misfitted ones. The clean slab was relaxed in each semilocal method, also from one random shake, which found nothing lower by over 0.02 eV. No other reconstruction was tried, whatever the real face does.", "method": {"r²SCAN+rVV10": "Plane-wave PAW in the DFT code, with a cutoff of 450 eV (the middle of a smooth one), 3 × 3 k-points centred on Γ, Gaussian smearing of 0.15 eV extrapolated to zero, and a dipole correction. Spin is collinear, with a free moment. Each site and saddle is converged to 0.03 eV/Å on DFT's own forces, and each saddle's DFT curvature along its path is negative or nearly zero, unless a doubt says otherwise. Forces had an SCF tolerance of 1e-6 eV an atom, which is looser than the default. Each energy had the default, and the program's search for lower electronic states.", "PBEsol": "Converged in the same way at its own lattice constant (+0.1%), with a cutoff of 420 eV. r²SCAN+rVV10's points didn't give its barriers, so it had a search of its own, from those paths.", "RPBE": "Converged in the same way at its own lattice constant (+3.2%), with a cutoff of 420 eV. Its points began at r²SCAN+rVV10's, and it had no search of its own for other sites or paths.", "search": "The learned potential PET-MAD-S v1.6.0, corrected to this case's 23 r²SCAN+rVV10 points, proposed the structures. From 6 unlike places it found 2 sites and traced 2 paths between sites, and 4 exchanges with one surface atom, of which DFT followed the lowest if it came within about 0.6 eV of the hops. Every energy here is DFT's, but which sites a saddle joins, and the stability of each point in other directions, rest on that corrected potential.", "left_out": "The energies have no zero-point or thermal part, and no spin–orbit coupling. The cell is neutral, and the surface has no defects but those named."}, "known_errors": ["No measurement on a strained, capped, alloyed or partly covered metal was compared. Against 87 measured barriers on flat faces, mostly of metals, r²SCAN+rVV10's median error is 26% (0.08 eV), more often too high than too low, which misses our mark of 20%. Between cases that share an adatom or a substrate and differ by over 0.1 eV, it has the right order in 169 of 186 pairs, with a mean error of 47% of the mean difference. The measurements have errors too, and those of different laboratories sometimes differ severalfold. On the 67 that all three have, the median errors are 25% in r²SCAN+rVV10, 26% in PBEsol and 19% in RPBE.", "Against 26 measured adsorption energies of metal atoms, nearly all on metals, r²SCAN+rVV10's median error is 26% (0.53 eV; always guessing the measured median gives 15%), and it binds too strongly in 21. That misses our mark of 10%.", "A harder search from other starts, begun on another potential, was made for 24 random cases of this sort. It changed none of 31 barriers by over 0.03 eV, and 2 more had a value in only one of the searches. Rearranged structures are only met by chance, and it met one over 0.1 eV below the usual search's lowest in 1 of those cases. In one its lowest site was 1.6 eV (20%) higher.", "In 15 random cases on flat metals, two more layers with a finer k-mesh and more vacuum changed barriers by a mean of 0.01 eV (2% of their mean size) and at most 0.03 eV, and adsorption energies by a mean of 0.04 eV (1% or less of their mean size) and at most 0.14 eV. In 1 case the larger cell gave no barrier. In one more the two cells' lowest sites were unlike structures, 2.8 eV apart.", "In 11 random cases on flat metals, a wider cell changed barriers by a mean of 0.01 eV (3% of their mean size) and at most 0.07 eV, and adsorption energies by a mean of 0.04 eV (1% of their mean size) and at most 0.11 eV. In one more the two cells' lowest sites were unlike structures, 1.1 eV apart."], "meanings": "An adsorption energy is from the clean slab and the free atom, and is negative where the atom binds. A barrier for hopping is the highest saddle on the lowest route that was found from the adatom's lowest site to a copy of it, less that site's energy. A structure counts as rearranged, and not as a site, if an atom of the slab has left its place, or if the adatom lies over 2 Å below where it would touch the slab from above (by covalent radii). In an exchange the adatom takes a surface atom's place, and that atom becomes the adatom. Its barrier also counts from the lowest site.", "doubts": ["Some of these results are doubtful; see the notes after them."], "energies_eV": {"barrier for exchange with a surface atom": {"r²SCAN+rVV10": 0.0, "RPBE": 0.007}, "adsorption energy": {"r²SCAN+rVV10": -5.787, "PBEsol": -7.015, "RPBE": -5.11}, "energy after an exchange, from the adatom's lowest site": {"r²SCAN+rVV10": -1.985}, "adsorption energy in the rearranged structure": {"r²SCAN+rVV10": -8.292}}, "not_found": ["r²SCAN+rVV10 has no barrier for hopping in the easiest direction, as it didn't converge on a saddle at the top of the path.", "PBEsol has no barrier for hopping in the easiest direction, as the paths that were tried lead down into a rearranged structure."], "agreement_between_methods": ["The adsorption energy spans 1.905 eV among these 3 methods, or 32% of their mean size.", "They agree on the sign of each energy that more than one of them gives."], "routes_in_r²SCAN+rVV10": {"barrier for exchange with a surface atom": "On the corrected potential the Al atom that is pushed out ends 3.3 Å from where the adatom was."}, "sites_and_saddles_in_r²SCAN+rVV10": {"lowest site": {"nearest_neighbours_A": "3 Al at 2.40, 3 Al at 2.65", "height_over_the_clean_slab's_outermost_atom_A": 1.68, "most_displaced_atom_of_the_slab": "Al, by 1.23 Å, with its neighbours 1 Ru at 2.65, 2 Al at 2.67, 2 Al at 2.76 Å", "adatom's_Hirshfeld_moment_muB": 0.0, "change_in_the_work_function_eV": 0.06, "atoms_around_the_adatom_A": "Ru 0.00 0.00 0.00; Al -1.27 0.73 -1.90; Al 0.00 -1.46 -1.90; Al 1.27 0.73 -1.90; Al 2.26 -1.30 -0.48; Al -2.26 -1.30 -0.49; Al 0.00 2.61 -0.48; Cu 0.00 0.00 -3.92; Al -1.31 -3.58 -1.73; Al -3.75 0.66 -1.73; Al 1.31 -3.57 -1.73; Al -2.44 2.92 -1.73; Al 2.44 2.92 -1.73; Al 3.75 0.66 -1.73"}, "saddle of the exchange": {"energy_over_the_lowest_site_eV": 0.0, "nearest_neighbours_A": "3 Al at 2.40, 1 Al at 2.65, 2 Al at 2.66", "height_over_the_clean_slab's_outermost_atom_A": 1.68, "most_displaced_atom_of_the_slab": "Al, by 1.23 Å, with its neighbours 1 Ru at 2.66, 2 Al at 2.67, 2 Al at 2.76 Å", "adatom's_Hirshfeld_moment_muB": 0.0, "change_in_the_work_function_eV": 0.06, "adatom's_rough_share_of_the_motion_along_the_path": 0.0, "atoms_around_the_adatom_A": "Ru 0.00 0.00 0.00; Al 0.00 -1.46 -1.90; Al 1.27 0.73 -1.90; Al -1.27 0.73 -1.90; Al -2.26 -1.30 -0.49; Al 2.26 -1.30 -0.48; Al 0.00 2.61 -0.49; Cu 0.00 0.00 -3.92; Al -3.75 0.66 -1.73; Al -1.31 -3.58 -1.73; Al -2.44 2.92 -1.73; Al 3.75 0.66 -1.73; Al 2.44 2.92 -1.73; Al 1.31 -3.58 -1.73"}, "end of the exchange": {"energy_over_the_lowest_site_eV": -1.985, "nearest_neighbours_A": "1 Al at 2.43, 2 Al at 2.48, 2 Al at 2.50, 2 Al at 2.52", "height_over_the_clean_slab's_outermost_atom_A": 0.57, "most_displaced_atom_of_the_slab": "Al, by 2.95 Å, with its neighbours 1 Ru at 2.43 Å", "place": "in the place of the atom that it pushed out", "adatom's_Hirshfeld_moment_muB": 0.0, "change_in_the_work_function_eV": 0.04, "atoms_around_the_adatom_A": "Ru 0.00 0.00 0.00; Al 0.00 -1.70 1.73; Al 1.24 -2.00 -0.79; Al -1.24 -2.00 -0.79; Al 2.47 0.07 0.37; Al -2.47 0.07 0.36; Al 1.26 2.08 -0.67; Al -1.26 2.08 -0.67; Cu 1.25 -0.52 -2.71; Cu -1.26 -0.52 -2.71; Cu 0.00 1.58 -2.76; Cu 0.00 -2.77 -2.79; Cu 2.55 1.59 -2.75; Cu -2.55 1.59 -2.75"}, "rearranged structure": {"energy_over_the_lowest_site_eV": -2.506, "nearest_neighbours_A": "1 Al at 2.37, 1 Al at 2.50, 1 Al at 2.52, 2 Al at 2.53, 1 Al at 2.55, 1 Al at 2.58", "height_over_the_clean_slab's_outermost_atom_A": 1.5, "most_displaced_atom_of_the_slab": "Al, by 2.16 Å, with its neighbours 1 Ru at 2.53, 1 Al at 2.59, 1 Al at 2.73, 1 Al at 2.75 Å", "adatom's_Hirshfeld_moment_muB": 0.0, "change_in_the_work_function_eV": 0.31, "atoms_around_the_adatom_A": "Ru 0.00 0.00 0.00; Al 0.51 -1.34 -1.89; Al -1.26 2.15 0.21; Al 2.50 0.10 -0.31; Al -1.41 -2.09 -0.09; Al 1.21 -2.12 0.66; Al -2.03 0.19 -1.53; Al 0.95 1.89 -1.47; Cu -1.30 -0.68 -3.71; Cu -0.10 1.52 -3.69; Cu 1.27 -0.56 -3.85"}}, "in_the_other_searches": {"PBEsol": {"lowest site": {"nearest_neighbours_A": "3 Al at 2.40, 3 Al at 2.64", "size_of_the_adatom's_moment_muB": 0.0}}}, "clean_surface": {"work_function_eV": {"r²SCAN+rVV10": 4.05, "PBEsol": 4.02, "RPBE": 3.93}}, "free_atom": {"moment_muB": {"r²SCAN+rVV10": 4.0, "PBEsol": 4.0, "RPBE": 4.0}}, "notes_on_the_results": {"doubts": ["The search met a structure in which the atom has gone beneath the surface, or displaced or reacted with its atoms, and which is 2.51 eV lower in r²SCAN+rVV10 and 2.45 eV lower in PBEsol. So any barriers are those of a metastable adatom, and the barrier to that structure, which wasn't calculated, may be lower.", "In r²SCAN+rVV10 a path between sites that is lower than the hop leads down into a rearranged structure, on the corrected potential. It wasn't counted as a hop, so the atom may well sink or react before it hops, and no rates are given.", "At the lowest site one of the slab's atoms has moved by 1.2 Å, so the adatom is partly embedded or the surface has buckled under it."]}, "run_times": ["r²SCAN+rVV10 relaxation of a bulk metal in the DFT code (1 atoms): 8 s on 8 vCPUs (AMD EPYC).", "r²SCAN+rVV10 relaxation of a clean slab (64 atoms): 311 s on 16 vCPUs (AMD EPYC).", "search for sites and paths on the learned potential PET-MAD-S v1.6.0 (65 atoms): 349 s on 8 vCPUs (Intel Xeon).", "r²SCAN+rVV10 single points that steer the search in the DFT code, 5 runs (65 atoms): 121 to 524 s each on 16 vCPUs (AMD EPYC, Intel Xeon).", "search for sites and paths on the learned potential PET-MAD-S v1.6.0, corrected to the DFT points so far, 7 runs (65 atoms): 218 to 867 s each on 8 vCPUs (AMD EPYC, Intel Xeon).", "r²SCAN+rVV10 points that settle a minimum, and its search for lower states, in the DFT code, 3 runs (65 atoms): 366 to 728 s each on 16 vCPUs (AMD EPYC, Intel Xeon).", "r²SCAN+rVV10 points that settle a saddle, and its search for lower states, in the DFT code, 3 runs (65 atoms): 335 to 697 s each on 16 vCPUs (AMD EPYC, Intel Xeon 6975P-C).", "r²SCAN+rVV10 single point of a clean slab, with the search for lower states, in the DFT code (64 atoms): 266 s on 16 vCPUs (AMD EPYC).", "r²SCAN+rVV10 states of a free atom in the DFT code (1 atoms): 40 s on 8 vCPUs (AMD EPYC).", "PBEsol relaxation of a bulk metal in the DFT code (1 atoms): 7 s on 8 vCPUs (AMD EPYC).", "PBEsol relaxation of a clean slab, 2 runs (64 atoms): 12 to 119 s each on 16 vCPUs (AMD EPYC).", "PBEsol single point of a clean slab, with the search for lower states, in the DFT code (64 atoms): 145 s on 16 vCPUs (AMD EPYC).", "PBEsol states of a free atom in the DFT code (1 atoms): 14 s on 8 vCPUs (AMD EPYC).", "PBEsol points that settle a minimum, and its search for lower states, in the DFT code, 3 runs (65 atoms): 171 to 466 s each on 16 vCPUs (AMD EPYC, Intel Xeon).", "PBEsol points that settle a saddle, and its search for lower states, in the DFT code, 3 runs (65 atoms): 62 to 458 s each on 16 vCPUs (AMD EPYC, Intel Xeon).", "PBEsol single points that steer the search in the DFT code, 4 runs (65 atoms): 68 to 190 s each on 16 vCPUs (AMD EPYC, AMD EPYC 9755, Intel Xeon).", "RPBE relaxation of a bulk metal in the DFT code (1 atoms): 6 s on 8 vCPUs (AMD EPYC).", "RPBE relaxation of a clean slab, 2 runs (64 atoms): 14 to 132 s each on 16 vCPUs (AMD EPYC).", "RPBE single point of a clean slab, with the search for lower states, in the DFT code (64 atoms): 143 s on 16 vCPUs (AMD EPYC).", "RPBE states of a free atom in the DFT code (1 atoms): 16 s on 8 vCPUs (AMD EPYC).", "RPBE points that settle a minimum, and its search for lower states, in the DFT code (65 atoms): 433 s on 16 vCPUs (Intel Xeon).", "RPBE points that settle a saddle, and its search for lower states, in the DFT code (65 atoms): 1,328 s on 16 vCPUs (Intel Xeon)."]}